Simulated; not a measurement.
{"formula": "Li8Hg3", "space_group": "R-3m", "property": "Bader charges", "method": {"name": "r²SCAN, with Bader's analysis of the density", "program": "our DFT code", "known_error": "In our tests on over 100 crystals, our DFT code's and VASP's mean charges of an element differed by 0.01 e in the median, and by about 0.3 e at most, in perchlorates, where our DFT code's match a calculation with all the electrons."}, "notes": ["Sites are numbered by element in the order of the structure's list, and are given only where an element's atoms differ by 0.05 e or more.", "A Bader charge is not an oxidation state: in a salt it's usually smaller, and in an alloy it also counts how the atoms share the space.", "Our own script averages the atoms' charges, and gives any maximum of the density on a bond between two like atoms of a non-metal or metalloid to those atoms.", "Electrons between the atoms, as in an electride, count as an atom's unless the density has a maximum there.", "The values leave out spin–orbit coupling."], "values": {"mean_charges_e": {"Li": 0.85, "Hg": -2.26}, "charges_of_unlike_sites_e": {"Hg1": -2.45, "Hg2": -2.16}, "mean_basin_volumes_Å3": {"Li": 4.0, "Hg": 52.5}}, "structure": {"cell": {"a": 4.592, "c": 31.082}, "sites": [["Li", "6c", 0, 0, 0.0899], ["Li", "6c", 0, 0, 0.1803], ["Li", "6c", 0, 0, 0.2713], ["Li", "6c", 0, 0, 0.3631], ["Hg", "3a", 0, 0, 0], ["Hg", "6c", 0, 0, 0.452]], "relaxed_in": "r²SCAN", "starting_structure": "a calculated one from the Open Quantum Materials Database"}, "ground_state": {"method": "r²SCAN", "program": "our DFT code", "energy_above_hull_meV_per_atom": 4, "magnetic_order": "none"}, "run_times": {"this_property": ["Our DFT code, r²SCAN single point with Bader charges (11 atoms, 578 k-points): 21 s on 4 vCPUs (Intel Xeon)."]}}